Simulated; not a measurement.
{"formula": "Rb2HfCl4F2", "space_group": "C2/m", "property": "orbital make-up of the electronic states", "method": {"name": "r²SCAN+rVV10, with Löwdin's projections of the states", "program": "our DFT code", "known_error": "In our tests on 61 crystals, our DFT code and VASP agreed within 0.05 eV on a centre and 1 point on a share nine times in ten, but another choice of orbitals often changes a share by 10 to 60% of itself, and typically moves a centre by 0.1 eV, or by 0.3 for an early metal's d and 0.7 for a metal's p."}, "notes": ["Our DFT code projects the states on free atoms' orbitals, made orthogonal by Löwdin's method, and our own script averages over energy, so counts and shares are approximate.", "A shell's centre is the mean energy of the middle 80% of its filled states, over all its element's atoms, and its marks are the means around their 10% and 90% points. Its count includes its share of the bonds, so a formally empty shell has one too.", "What a shell has below the lowest energy that is counted, as in the 2s bands of N, O and F, is left out, so its count can be short.", "Energies are from the valence-band top, and states are counted down to −12 eV, or −17 for Rb 4p. A shell may have gaps between its marks, so its centre is a mean and needn't be a level. Weight in a distant band can pull a mark far out, and the centre too.", "The shares of the highest filled and the lowest empty state are means over any states that are degenerate with them. Those within 0.3 eV can differ, since a flatter band nearby can outweigh that state.", "The rest of the states lies in shells that aren't named, such as most elements' outer s, or in no orbital, as between the atoms. Most metals' empty p shells aren't projected on, so their neighbours' counts and shares take in part of that weight.", "These states are calculated without spin–orbit coupling, which would split Hf 5d and Rb 4p.", "The remaining notes are on the crystal's structure and ground state.", "The gap of a halide in r²SCAN+rVV10 is typically 25 to 35% too narrow, by our tests."], "values": {"filled_shells": {"Rb 4p": {"electrons_per_atom": 6.0, "centre_eV": -8.23, "lower_mark_eV": -8.3, "upper_mark_eV": -8.2}, "Hf 5d": {"electrons_per_atom": 1.8, "centre_eV": -2.67, "lower_mark_eV": -3.7, "upper_mark_eV": -1.5}, "Cl 3p": {"electrons_per_atom": 5.5, "centre_eV": -1.16, "lower_mark_eV": -2.6, "upper_mark_eV": -0.3}, "F 2p": {"electrons_per_atom": 5.6, "centre_eV": -2.86, "lower_mark_eV": -4.0, "upper_mark_eV": -1.7}}, "shares_within_0.3_eV_of_the_valence_band_top_percent": {"Cl 3p": 96, "F 2p": 2, "Hf 5d": 1, "the rest": 1}, "shares_within_0.3_eV_of_the_conduction_band_bottom_percent": {"Hf 5d": 76, "Cl 3p": 15, "the rest": 9}, "shares_of_the_highest_filled_state_percent": {"Cl 3p": 100}, "shares_of_the_lowest_empty_state_percent": {"Hf 5d": 74, "Cl 3p": 16, "the rest": 10}}, "structure": {"cell": {"a": 11.284, "b": 7.103, "c": 5.592, "beta": 101.02}, "sites": [["Rb", "4i", 0.332, 0, 0.6746], ["Hf", "2a", 0, 0, 0], ["Cl", "8j", 0.0988, 0.2487, 0.7994], ["F", "4i", 0.1395, 0, 0.2727]], "relaxed_in": "r²SCAN+rVV10", "starting_structure": "a calculated one from the Alexandria database"}, "ground_state": {"method": "r²SCAN+rVV10", "program": "our DFT code", "energy_above_hull_meV_per_atom": 22, "magnetic_order": "none"}, "notes_on_the_results": {"notes": ["The highest energy at which Rb 4p holds most of the states is −8.12 eV, and the next band begins 3.95 eV above that."]}, "run_times": {"this_property": ["Our DFT code, r²SCAN+rVV10 single point with density of states (9 atoms, 5×5×5 k-mesh, 10×10×10 k-mesh for the density of states): 27 s on 16 vCPUs (Intel Xeon)."]}}